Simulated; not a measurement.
{"formula": "HfTi2InC", "space_group": "P4/mmm", "property": "optical response and colour of a metal", "method": {"name": "r²SCAN", "program": "dft", "known_error": "In our tests on 21 metals, its reflectance near 633 nm missed the measured one by 4 percentage points in the median, but by 19 to 28 in copper, TiN and AuAl₂, and in an earlier test by 38 in VN."}, "notes": ["The spectrum is that of independent particles, without local fields or spin–orbit coupling. The free electrons' damping isn't calculated, but taken as 0.1 eV. The transitions between bands are smeared by 0.1 eV, and their lifetimes, which would smooth peaks and dips, are left out.", "A reflectance is a flat surface's at normal incidence, and the colour is that of its mirror reflection in daylight. They and ε are means over polarisations. The film is free-standing and has that mean ε, and the sunlight is AM1.5G. The sphere is far smaller than the wavelength, and a value for a range is a mean over photon energy.", "These are the figures of the magnetic order that is given, and can change much with that order. The plasma energy and colour can be far off if the moments are false.", "The lowest plasmon is taken as the first energy at which ε₁ rises through zero with an ε₂ under 2, or under 5 if that zero is sharp. The strongest peak of energy loss can lie far higher. Over 8 eV ε₁ often grazes zero, so the plasmon can be many eV wide, and another zero could have counted. Its energy hasn't been tested against measurement."], "caution": "The crystal's structure or ground state is in some doubt; see the notes after the results.", "structure": {"cell": {"a": 4.252, "c": 4.497}, "sites": [["Hf", "1a", 0, 0, 0], ["Ti", "2e", 0, 0.5, 0.5], ["In", "1c", 0.5, 0.5, 0], ["C", "1b", 0, 0, 0.5]], "relaxed_in": "r²SCAN", "starting_structure": "a calculated one from the Alexandria database"}, "values": {"unscreened_plasma_energy_of_free_electrons_eV": 2.73, "least_unscreened_plasma_energy_over_polarisations_eV": 2.66, "polarisation_of_plasmon_and_onset": "none, as they are those of the mean ε", "lowest_plasmon_eV": 16.29, "interband_onset_eV": null, "reflectance_percent": {"450 nm": 56, "550 nm": 50, "633 nm": 45, "650 nm": 44}, "permittivity_at_633_nm": {"ε1": 17, "ε2": 15}, "interband_ε2": {"0.5 eV": 25, "0.75 eV": 24, "1 eV": 20, "1.25 eV": 16, "1.5 eV": 12, "2 eV": 16, "3 eV": 19, "5 eV": 8.4}, "colour_CIELAB": {"L*": 76, "a*": -1, "b*": -6, "C*": 6}, "sunlight_absorbed_by_an_opaque_piece_percent": 52, "daylight_through_a_10_nm_film_percent": 20, "width_of_hyperbolic_range_eV": 0.0, "absorption_of_a_small_sphere_in_water_um2_per_um3": {"400 to 700 nm": 9.2, "700 to 1350 nm": 5.3}, "mean_interband_ε2_from_800_to_2500_nm": 20}, "ground_state": {"method": "r²SCAN", "program": "dft", "energy_above_hull_meV_per_atom": 42, "magnetic_order": "ferrimagnetic", "kind_of_order_is_decided_in_this_method": false}, "notes_on_the_results": {"notes": ["The free electrons' plasma energy is 2.73 eV (2.7 across c and 2.8 along c). The mean ε₁ first rises through zero at 0.52 eV, but with an ε₂ of 30 that is too damped to count as a plasmon. The lowest zero that is sharp, or has little loss, is the plasmon at 16.29 eV.", "Up to 8 eV, the mean ε₂ of the transitions between bands has local peaks of 26 at 2.7 eV and 11 at 5.6 eV. It is already over 1 at 0.3 eV, the lowest energy that is looked at, so no onset is given. A clear window, in which it stays under 1 just above the plasmon, is looked for only where the plasmon lies under 5 eV.", "Between 0.5 and 5 eV, a small sphere of it in water absorbs with its most prominent peak at 4.62 eV, where its cross-section for each volume is 55 μm² per μm³ and ε is −2.8 + 7.4i for the polarisation that absorbs most. The sphere's plasmon needs ε₁ near −3.5 and a small ε₂.", "From 3.70 eV to 4.27 eV, ε₁ is negative for one polarisation and positive for another, and that is the widest of several such stretches. But to count as hyperbolic it has to be larger in size than ε₂ in both, and no such range is 0.05 eV wide. Within that stretch it comes nearest at 3.96 eV, where ε is −2.1 + 11i across c and 2.2 + 11i along c.", "The remaining notes are on the crystal's structure and ground state.", "The magnetic order is undecided, since the lowest states are too close to rank with confidence. DFT often gives a metal weak moments that the real one lacks, so this one's may not be real."]}, "run_times": {"this_property": ["r²SCAN single point with independent-particle optics (10 atoms, 512 k-points, 148 bands, k·p interpolation between the k-points, spin-polarised): 1.9 min on 16 vCPUs (AMD EPYC)."]}}